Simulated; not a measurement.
{"formula": "C10H18CuN4O14P4", "space_group": "P-1", "property": "refractive index and optical absorption", "method": {"name": "r²SCAN+rVV10 by independent particles, moved to HSE06's gap, without excitons, local fields, phonons or spin–orbit coupling", "program": "dft", "known_error": "We have no test on magnets, and in our tests on 54 other crystals with direct gaps over 1.2 eV, it missed the refractive index measured below the gap by 3% on average."}, "notes": ["In a magnet one shift for all transitions is crude, and those within an ion's own shell, which colour many such crystals, are missing. Local fields, which are strong in a molecule or a molecular ion, would lower the index most along its bonds, and can halve the birefringence, though they hardly changed a carbonate's.", "The onsets share the error of HSE06's gap. In our tests on nine magnetic oxides of copper, HSE06's gap was always wider than the measured one, by 1.4 eV on average.", "Coordinates of k are in the reciprocal axes of the conventional cell.", "The remaining notes are on the crystal's structure and ground state.", "r²SCAN binds monovalent Cu in oxides too weakly against divalent Cu and the metal, by about 0.1 eV for each Cu atom in our test against measurement. So it makes Cu₂O unstable against CuO and Cu, though the real one is stable.", "Without a U, the gap in r²SCAN+rVV10 of a compound with moments on an open d shell can be several times too narrow.", "r²SCAN+rVV10 can choose the wrong magnetic order, or give one to a crystal that really has none."], "caution": "Some of these results are doubtful; see the notes after them.", "structure": {"cell": {"a": 5.929, "b": 8.4, "c": 9.969, "alpha": 81.32, "beta": 79.11, "gamma": 82.5}, "sites": [["N", "2i", 0.0936, 0.628, 0.275], ["N", "2i", 0.227, 0.3791, 0.3236], ["H", "2i", 0.0059, 0.7308, 0.2295], ["H", "2i", 0.0499, 0.4489, 0.1517], ["H", "2i", 0.1923, 0.1751, 0.2398], ["H", "2i", 0.1981, 0.7252, 0.4376], ["H", "2i", 0.2406, 0.1398, 0.4132], ["H", "2i", 0.3644, 0.4018, 0.5029], ["H", "2i", 0.3957, 0.4438, 0.9213], ["H", "2i", 0.3931, 0.8441, 0.5473], ["H", "2i", 0.4662, 0.8398, 0.0952], ["Cu", "1a", 0, 0, 0], ["C", "2i", 0.1147, 0.4815, 0.2365], ["C", "2i", 0.1949, 0.6201, 0.3889], ["C", "2i", 0.2798, 0.4632, 0.4201], ["C", "2i", 0.2905, 0.2077, 0.3117], ["C", "2i", 0.4483, 0.8333, 0.7361], ["P", "2i", 0.3395, 0.7133, 0.9], ["P", "2i", 0.3998, 0.0526, 0.7498], ["O", "2i", 0.0954, 0.7838, 0.9524], ["O", "2i", 0.1542, 0.0954, 0.8254], ["O", "2i", 0.3143, 0.8034, 0.6405], ["O", "2i", 0.3274, 0.5411, 0.862], ["O", "2i", 0.4194, 0.9262, 0.1586], ["O", "2i", 0.4436, 0.1413, 0.6076], ["O", "2i", 0.4888, 0.2924, 0.0036]], "relaxed_in": "r²SCAN+rVV10", "starting_structure": "a measured one from the Crystallography Open Database"}, "values": {"refractive_index_at_long_wavelengths": 1.64, "electronic_permittivity": 2.69, "refractive_index_at_589_nm": 1.66, "refractive_index_at_589_nm_by_polarisation": {"at 29° from a": 1.58, "at 14° from c": 1.68, "at 28° from b": 1.71}, "birefringence_at_long_wavelengths": 0.123, "birefringence_at_589_nm": 0.129, "abbe_number": 51, "onset_of_direct_absorption_at_1_per_μm_eV": 4.73, "onset_above_band_gap_eV": 0.82, "onset_of_direct_absorption_at_10_per_μm_eV": 4.93, "direct_absorption_at_589_nm_per_μm": 0, "efficiency_of_an_ideal_solar_cell_0.5_μm_thick_by_direct_absorption_percent": 0.0}, "ground_state": {"method": "r²SCAN+rVV10", "program": "dft", "energy_above_hull_meV_per_atom": 211, "magnetic_order": "ferromagnetic", "kind_of_order_is_decided_in_this_method": false}, "notes_on_the_results": {"notes": ["Every transition is moved up by 1.77 eV, which makes the least direct gap 3.93 eV, as in HSE06. The band gap in HSE06 is 3.91 eV, and without a phonon or the flip of a spin nothing is absorbed between the two.", "The transition across r²SCAN+rVV10's least direct gap, at the zone-boundary point k = (0, 0, 0.5), is forbidden or nearly so: its Kane energy 2|p|²/m is under 0.01 eV. No transition at that point up to 3.0 eV higher has a mean Kane energy of 1 eV.", "Direct absorption that is under 1 per μm, but can still matter in a thick piece, begins at the least direct gap of 3.93 eV.", "Some polarisation reaches 1 per μm at 4.13 eV, but from 4.22 to 4.64 eV none does, and only at 6.53 eV do they all. The first polarisation lies at 50° from a and the last at 18° from a, 67° apart. In between, the strongest absorption falls back to 0.13 per μm, at 4.83 eV.", "Up to 11 eV, the mean ε₂, smoothed by 0.1 eV, has 5 peaks, of which the lowest in energy and the most prominent are 0.55 at 5.0 eV, 1.2 at 6.8 eV, 1.5 at 7.5 eV and 2.2 at 8.0 eV.", "A weaker band lies below the main absorption, and the onset at 1 per μm may be either's.", "The remaining notes are on the crystal's structure and ground state.", "The magnetic order is undecided, since the lowest states are too close to rank with confidence."]}, "run_times": {"this_property": ["HSE06 single point with band energies (51 atoms, 18 k-points, bands at 6 k-points, spin-polarised): 63 s on 16 vCPUs (AMD EPYC).", "r²SCAN+rVV10 single point with independent-particle optics (51 atoms, 96 k-points, 220 bands, k·p interpolation between the k-points, spin-polarised): 2.4 min on 16 vCPUs (AMD EPYC).", "r²SCAN+rVV10 single point with independent-particle optics (51 atoms, 96 k-points, 1 k-point for the optics, 66 empty bands, spin-polarised): 2.5 min on 16 vCPUs (AMD EPYC).", "Together these used 95 vCPU-minutes."]}}